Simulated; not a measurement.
{"material": "amorphous SiO₂/largely crystalline HfO₂ with an oxide layer of 75% Mg and 25% Ga", "family": "dipole layers between amorphous silica and largely crystalline hafnia", "design": {"dopant": "Ga", "codopant": "Mg", "share": 75}, "added_cations_1e14_per_cm2": {"Ga": 1.81, "Mg": 5.44}, "method": "Learned potentials made this structure. NEP89 quenched the two films, and PET-MAD relaxed them, and then, with every mass set to 25 u, melted the middle of the stack at 5000 K, held it at 3200 K for 4.5 ps, cooled it to 1400 K in 9 ps and then to 100 K, and relaxed it. r²SCAN at 500 eV (PAW, Γ point, dipole correction) then relaxed it for up to 12 steps, towards 0.12 eV/Å. Atoms tagged 0 stayed where the potentials put them, and those tagged 2 moved as one body. The undoped stacks' and crystalline oxides' values were calculated beforehand in the DFT code, with the same PAW files. A threshold shift is the vacuum step of a blank, which is the same stack with a layer of HfO₂, less this stack's.", "check_against_measurements": "This method missed its check: for six elements, differences between mean shifts were 0.32 V off, where 0.25 was allowed and predicting no change gives 0.44. That supports a large change's direction, and not its size. The other quantities are unchecked. No measured shift was compared for Ga.", "limits": "There is no silicon channel, gate metal or fixed charge, and the layer was put at the interface by hand. The potentials have no explicit long-range electrostatics. PET-MAD's energies favour large dipoles more than r²SCAN's do, so it probably exaggerates differences between layers. The slab's free faces can set its gap. The melt's height is fixed by an assumed volume for each oxide, which the added thickness mostly repeats.", "note": "This is one small glass. Its step scatters from glass to glass by 0.6 to 1.2 V, depending on the layer, so only the mean of many is a prediction. A state's shares are as the DFT code divides it among the atoms, and another division would give other shares.", "zero_of_the_shifts": "The blank only adds HfO₂ to HfO₂, which should shift nothing, yet its vacuum step lies 0.26 ± 0.05 V from that of the stack with no layer, for an unknown cause. So the zero of these shifts is unsure by about that much, and those from the blank were mostly more negative than the measured ones. This layer's mean shift is negative from the blank and positive from the stack with no layer, so the calculation doesn't show which way it moves a threshold.", "threshold_shift_of_all_cells_V": {"mean": -0.257, "standard_error": 0.077, "cells": 128, "mean_from_the_stack_with_no_layer": 0.007}, "r2SCAN": {"vacuum_step_hafnia_less_silica_eV": -0.47, "slab_gap_eV": 4.105, "highest_filled_state_shares": {"O": 0.95, "Si": 0.0, "Hf": 0.05, "Ga": 0.0, "Mg": 0.0}, "lowest_empty_state_shares": {"O": 0.61, "Si": 0.13, "Hf": 0.05, "Ga": 0.13, "Mg": 0.08}, "threshold_shift_V": -1.426, "largest_force_left_eV_per_angstrom": 0.074, "dopants": {"Ga": {"effective_coordination_number": 4.13, "oxygen_bond_angstrom": 1.865, "share_of_its_oxygens_on_Si": 0.44, "share_of_its_oxygens_on_Hf": 0.56}, "Mg": {"effective_coordination_number": 4.03, "oxygen_bond_angstrom": 1.993, "share_of_its_oxygens_on_Si": 0.6, "share_of_its_oxygens_on_Hf": 0.55}}, "Si_O_Si_bridges": 39, "oxygens_on_one_Si": 17, "O_O_bonds": 0}, "structure_from_the_learned_potentials": {"cell_angstrom": [10.5, 10.5, 28.0], "elements": "O O O O Si Si O Si Si Si Si O O Si O O O O Si O O O Si O O O Si Si O Si Si Si Si O O O O Si O O O Si O Si O O O O Si O O O O O O Si Si O Si O O O O O Si O O O O Si O O Hf O O O O O O O O O O O O O O Hf O Hf O Hf O O Hf O O O O O Hf Hf O Hf O O O O O Hf O Hf Hf Hf O Hf O Hf O Hf O O O O O O Hf Hf Hf O Hf O O O Hf Hf Hf O O O O Hf Hf O Ga Mg O O Mg Ga O O O Mg O O Mg O O Mg Mg", "tags": "11100110101111110100100100100100010101110111101110000011010011101010010111211112112221122211221212112121222222211222121212121112221211212112111211111111111111111", "positions_angstrom": [[1.463, 2.805, 10.139], [10.157, 7.218, 14.601], [1.144, 5.389, 13.497], [1.158, 9.436, 7.21], [10.282, 9.322, 8.017], [6.63, 9.343, 13.603], [7.173, 4.118, 12.865], [3.871, 9.848, 6.524], [0.996, 2.175, 11.598], [7.702, 5.45, 6.476], [4.352, 0.008, 9.306], [5.46, 9.305, 14.716], [1.164, 5.282, 11.019], [0.153, 8.587, 15.358], [7.346, 2.677, 15.054], [9.184, 5.709, 12.051], [6.388, 6.367, 6.277], [0.18, 0.782, 11.458], [8.786, 3.986, 8.869], [4.925, 8.612, 6.355], [10.287, 4.505, 8.98], [4.45, 1.598, 8.846], [5.206, 7.167, 7.038], [7.333, 0.272, 13.779], [5.641, 7.363, 8.602], [8.546, 9.056, 5.436], [4.311, 8.696, 11.667], [4.771, 2.083, 7.333], [7.656, 3.997, 5.742], [1.216, 4.357, 9.674], [1.164, 9.407, 5.598], [3.706, 4.853, 7.933], [9.131, 0.048, 5.84], [4.748, 5.035, 9.227], [3.899, 6.18, 6.997], [8.184, 3.809, 10.364], [9.299, 10.493, 7.469], [7.756, 4.866, 11.53], [6.335, 1.494, 11.422], [3.566, 8.298, 13.019], [9.624, 7.906, 7.556], [9.874, 9.922, 11.02], [4.527, 7.252, 10.905], [6.704, 0.084, 10.879], [5.943, 10.122, 9.51], [0.422, 7.996, 5.19], [3.698, 9.872, 10.691], [6.729, 5.916, 10.821], [5.454, 6.365, 9.877], [3.931, 3.467, 7.101], [6.352, 2.299, 7.201], [4.395, 0.877, 6.29], [0.125, 0.099, 5.133], [2.744, 9.601, 5.34], [9.681, 9.771, 15.013], [3.16, 2.58, 13.88], [9.46, 7.758, 5.92], [10.102, 8.713, 12.043], [7.792, 2.586, 6.547], [8.871, 6.288, 5.7], [7.479, 7.993, 13.48], [8.264, 10.18, 10.84], [8.26, 7.675, 17.226], [8.246, 1.367, 5.557], [7.698, 4.222, 14.53], [8.867, 2.793, 7.758], [2.297, 2.111, 12.544], [2.251, 5.004, 8.632], [7.91, 5.144, 8.082], [0.202, 4.889, 12.308], [3.472, 9.816, 8.112], [10.482, 9.464, 9.59], [2.076, 2.667, 17.156], [6.22, 0.646, 17.068], [1.487, 9.507, 22.864], [5.686, 5.963, 18.883], [1.76, 8.926, 15.2], [2.891, 7.457, 17.286], [5.892, 4.09, 17.174], [6.729, 6.009, 22.867], [3.123, 9.536, 19.181], [3.169, 2.525, 19.207], [1.801, 7.757, 21.047], [9.544, 9.512, 22.814], [9.541, 6.016, 22.822], [8.76, 1.037, 17.084], [1.164, 0.762, 17.282], [5.582, 0.759, 22.436], [4.332, 4.266, 20.854], [8.174, 6.012, 21.345], [2.123, 2.592, 15.136], [4.458, 7.669, 18.707], [4.331, 0.759, 20.849], [7.057, 4.261, 21.051], [7.095, 5.938, 17.403], [7.056, 0.76, 21.051], [3.779, 9.752, 16.699], [4.287, 6.019, 22.812], [8.408, 6.023, 19.174], [0.286, 8.13, 16.943], [5.586, 4.261, 22.439], [4.545, 0.784, 18.671], [7.056, 7.761, 21.054], [4.582, 4.131, 18.774], [1.805, 0.759, 21.047], [9.584, 0.76, 20.861], [9.543, 2.51, 22.816], [6.73, 9.511, 22.867], [1.802, 4.263, 21.042], [2.919, 9.508, 21.331], [4.288, 9.512, 22.804], [10.008, 0.895, 18.689], [1.886, 9.407, 17.533], [0.339, 0.759, 22.442], [9.583, 4.263, 20.862], [5.581, 7.76, 22.44], [10.438, 3.288, 12.198], [0.34, 4.26, 22.443], [0.797, 4.614, 16.938], [0.337, 7.758, 22.445], [0.389, 9.517, 19.005], [1.486, 6.005, 22.865], [8.343, 9.515, 19.117], [1.486, 2.512, 22.858], [8.45, 4.284, 17.273], [3.84, 6.385, 14.963], [7.259, 2.508, 17.541], [2.922, 6.01, 21.334], [8.172, 9.511, 21.343], [4.289, 2.511, 22.803], [9.865, 4.39, 18.704], [6.73, 2.51, 22.863], [0.499, 2.698, 18.677], [3.876, 1.767, 17.017], [8.174, 2.51, 21.342], [9.695, 7.806, 18.726], [2.921, 2.512, 21.329], [3.321, 4.455, 17.177], [5.803, 2.374, 19.012], [9.584, 7.757, 20.861], [3.214, 5.933, 19.274], [3.715, 8.282, 15.201], [7.013, 9.318, 17.603], [4.331, 7.759, 20.851], [2.032, 5.832, 17.794], [3.051, 5.791, 13.308], [4.463, 1.597, 14.046], [5.756, 7.701, 17.069], [6.284, 1.99, 13.274], [9.179, 7.606, 13.095], [6.792, 5.362, 15.256], [0.463, 6.173, 18.858], [9.251, 4.449, 14.442], [8.68, 0.888, 15.096], [3.857, 4.054, 13.737], [5.874, 9.403, 12.021], [4.717, 4.74, 15.54], [8.49, 2.511, 19.193], [5.637, 9.428, 18.996], [0.185, 5.33, 15.221], [4.766, 0.62, 15.676]]}, "structure_after_r2SCAN": {"cell_angstrom": [10.5, 10.5, 28.0], "elements": "O O O O Si Si O Si Si Si Si O O Si O O O O Si O O O Si O O O Si Si O Si Si Si Si O O O O Si O O O Si O Si O O O O Si O O O O O O Si Si O Si O O O O O Si O O O O Si O O Hf O O O O O O O O O O O O O O Hf O Hf O Hf O O Hf O O O O O Hf Hf O Hf O O O O O Hf O Hf Hf Hf O Hf O Hf O Hf O O O O O O Hf Hf Hf O Hf O O O Hf Hf Hf O O O O Hf Hf O Ga Mg O O Mg Ga O O O Mg O O Mg O O Mg Mg", "tags": "11100110101111110100100100100100010101110111101110000011010011101010010111211112112221122211221212112121222222211222121212121112221211212112111211111111111111111", "positions_angstrom": [[1.369, 2.818, 10.055], [10.1, 7.322, 14.49], [1.068, 5.461, 13.446], [1.158, 9.436, 7.21], [10.282, 9.322, 8.017], [6.596, 9.424, 13.526], [7.103, 4.148, 12.759], [3.871, 9.848, 6.524], [0.922, 2.207, 11.52], [7.702, 5.45, 6.476], [4.349, 0.015, 9.291], [5.427, 9.418, 14.634], [1.138, 5.286, 10.997], [0.125, 8.732, 15.149], [7.266, 2.767, 14.936], [9.139, 5.754, 11.955], [6.388, 6.367, 6.277], [0.095, 0.824, 11.402], [8.786, 3.986, 8.869], [4.925, 8.612, 6.355], [10.259, 4.573, 8.948], [4.45, 1.598, 8.846], [5.206, 7.167, 7.038], [7.288, 0.36, 13.637], [5.641, 7.363, 8.602], [8.546, 9.056, 5.436], [4.287, 8.724, 11.625], [4.771, 2.083, 7.333], [7.656, 3.997, 5.742], [1.18, 4.386, 9.645], [1.164, 9.407, 5.598], [3.706, 4.853, 7.933], [9.131, 0.048, 5.84], [4.743, 5.035, 9.221], [3.899, 6.18, 6.997], [8.162, 3.807, 10.342], [9.299, 10.493, 7.469], [7.731, 4.902, 11.462], [6.311, 1.519, 11.291], [3.541, 8.342, 12.971], [9.624, 7.906, 7.556], [9.847, 9.939, 10.978], [4.489, 7.269, 10.878], [6.688, 0.09, 10.807], [5.93, 10.097, 9.449], [0.422, 7.996, 5.19], [3.678, 9.904, 10.664], [6.72, 5.963, 10.769], [5.422, 6.377, 9.866], [3.931, 3.467, 7.101], [6.352, 2.299, 7.201], [4.395, 0.877, 6.29], [0.125, 0.099, 5.133], [2.744, 9.601, 5.34], [9.714, 9.933, 14.708], [3.099, 2.685, 13.713], [9.46, 7.758, 5.92], [10.09, 8.719, 11.974], [7.792, 2.586, 6.547], [8.871, 6.288, 5.7], [7.432, 8.065, 13.435], [8.236, 10.155, 10.777], [8.094, 7.804, 17.01], [8.246, 1.367, 5.557], [7.622, 4.301, 14.409], [8.867, 2.793, 7.758], [2.25, 2.131, 12.41], [2.251, 5.004, 8.632], [7.91, 5.144, 8.082], [0.14, 4.92, 12.273], [3.472, 9.816, 8.112], [10.502, 9.482, 9.575], [1.96, 2.799, 16.988], [6.121, 0.771, 16.878], [1.332, 9.644, 22.658], [5.546, 6.09, 18.676], [1.742, 9.015, 15.047], [2.744, 7.598, 17.114], [5.784, 4.204, 16.985], [6.575, 6.146, 22.661], [2.983, 9.667, 19.003], [3.028, 2.655, 18.996], [1.647, 7.894, 20.841], [9.39, 9.649, 22.608], [9.386, 6.153, 22.616], [8.679, 1.173, 16.88], [1.052, 0.907, 17.095], [5.427, 0.896, 22.23], [4.177, 4.404, 20.648], [8.019, 6.15, 21.139], [2.056, 2.712, 14.958], [4.313, 7.793, 18.531], [4.177, 0.897, 20.643], [6.902, 4.398, 20.845], [6.963, 6.059, 17.214], [6.901, 0.898, 20.845], [3.697, 9.907, 16.599], [4.133, 6.156, 22.606], [8.265, 6.157, 18.958], [0.133, 8.352, 16.754], [5.431, 4.398, 22.233], [4.412, 0.899, 18.472], [6.901, 7.898, 20.848], [4.465, 4.236, 18.582], [1.65, 0.896, 20.841], [9.429, 0.898, 20.655], [9.389, 2.648, 22.61], [6.576, 9.648, 22.661], [1.647, 4.4, 20.836], [2.765, 9.646, 21.125], [4.134, 9.649, 22.598], [9.883, 1.033, 18.51], [1.754, 9.566, 17.368], [0.184, 0.896, 22.236], [9.428, 4.4, 20.656], [5.426, 7.897, 22.234], [10.381, 3.32, 12.145], [0.185, 4.397, 22.237], [0.697, 4.706, 16.789], [0.182, 7.895, 22.239], [0.26, 9.656, 18.837], [1.331, 6.143, 22.659], [8.195, 9.651, 18.889], [1.332, 2.65, 22.652], [8.342, 4.416, 17.064], [3.75, 6.448, 14.863], [7.143, 2.619, 17.343], [2.767, 6.148, 21.128], [8.017, 9.648, 21.137], [4.134, 2.649, 22.597], [9.735, 4.524, 18.518], [6.575, 2.648, 22.657], [0.369, 2.832, 18.505], [3.787, 1.936, 16.826], [8.019, 2.648, 21.136], [9.545, 7.961, 18.517], [2.766, 2.649, 21.123], [3.211, 4.591, 16.996], [5.676, 2.488, 18.815], [9.429, 7.895, 20.655], [3.07, 6.065, 19.079], [3.709, 8.337, 15.164], [6.839, 9.432, 17.392], [4.176, 7.896, 20.645], [1.914, 5.957, 17.606], [2.96, 5.916, 13.195], [4.411, 1.718, 13.886], [5.548, 7.807, 16.832], [6.23, 2.076, 13.125], [9.107, 7.648, 12.994], [6.703, 5.46, 15.075], [0.319, 6.332, 18.624], [9.175, 4.536, 14.284], [8.644, 0.997, 14.925], [3.774, 4.158, 13.531], [5.849, 9.434, 11.95], [4.612, 4.798, 15.37], [8.359, 2.642, 18.99], [5.503, 9.531, 18.805], [0.062, 5.446, 15.121], [4.653, 0.747, 15.515]]}, "run_times": ["melt and quench of 2 cells with the learned potential PET-MAD, 64 runs (161 atoms): 2,047 to 5,762 s each on 4 vCPUs (AMD EPYC, Intel Xeon).", "r²SCAN relaxation, 128 runs (161 atoms): 95 to 1,109 s each on 16 vCPUs (AMD EPYC, Intel Xeon).", "HSE06 single point, 4 runs (161 atoms): 437 to 727 s each on 16 vCPUs (AMD EPYC, Intel Xeon)."]}